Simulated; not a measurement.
{"formula": "VO2", "space_group": "P4_2/mnm", "property": "orbital make-up of the electronic states", "method": {"name": "r²SCAN+U (U = 1 eV on V), with Löwdin's projections of the states", "program": "our DFT code", "known_error": "In our tests on eleven compounds of Cr to Ni, VASP's U, which acts on other orbitals than our DFT code's, gave the d states 1 to 9 points more of the valence edge, in one made the lowest empty state another band's, and moved the d states' centre up by up to 0.4 eV and the anion's p down by up to 0.6 in the five where those were compared, while another choice of orbitals often changes a share by 10 to 60% of itself."}, "notes": ["Our DFT code projects the states on free atoms' orbitals, made orthogonal by Löwdin's method, and our own script averages over energy, so counts and shares are approximate.", "A shell's centre is the mean energy of the middle 80% of its filled states, over all its element's atoms, and its marks are the means around their 10% and 90% points. Its count includes its share of the bonds, so a formally empty shell has one too.", "What a shell has below the lowest energy that is counted, as in the 2s bands of N, O and F, is left out, so its count can be short.", "Energies are from the valence-band top, and states are counted down to −12 eV. A shell may have gaps between its marks, so its centre is a mean and needn't be a level. Weight in a distant band can pull a mark far out, and the centre too.", "The U lowers the filled states of the shell that it acts on and raises the empty ones, so these figures depend on its size.", "The shares of the highest filled and the lowest empty state are means over any states that are degenerate with them. Those within 0.3 eV can differ, since a flatter band nearby can outweigh that state.", "The rest of the states lies in shells that aren't named, such as most elements' outer s, or in no orbital, as between the atoms. Most metals' empty p shells aren't projected on, so their neighbours' counts and shares take in part of that weight.", "The remaining notes are on the crystal's structure and ground state.", "A measured crystal that otherwise matches it is reported with a distortion to a lower symmetry, which the calculated one lacks.", "r²SCAN+U can choose the wrong magnetic order, or give one to a crystal that really has none.", "A U can give moments to a compound with one d electron that really has none, as it does the metal SrVO₃, and VO₂, whose ions really pair."], "caution": "The crystal's structure or ground state is in some doubt; see the notes after the results.", "values": {"filled_shells": {"V 3d": {"electrons_per_atom": 2.9, "centre_eV": -3.41, "lower_mark_eV": -6.0, "upper_mark_eV": -0.3}, "O 2p": {"electrons_per_atom": 4.9, "centre_eV": -3.75, "lower_mark_eV": -5.9, "upper_mark_eV": -1.6}}, "shares_within_0.3_eV_of_the_valence_band_top_percent": {"V 3d": 73, "O 2p": 26, "the rest": 2}, "shares_within_0.3_eV_of_the_conduction_band_bottom_percent": {"V 3d": 91, "O 2p": 8, "the rest": 1}, "shares_of_the_highest_filled_state_percent": {"V 3d": 65, "O 2p": 33, "the rest": 1}, "shares_of_the_lowest_empty_state_percent": {"V 3d": 95, "O 2p": 3, "the rest": 1}, "other_spins_edge_below_the_valence_band_top_eV": 0.72, "other_spins_edge_above_the_conduction_band_bottom_eV": 0.93, "top_and_bottom_have_opposite_spins": false}, "structure": {"cell": {"a": 4.44, "c": 2.991}, "sites": [["V", "2a", 0, 0, 0], ["O", "4f", 0.2982, 0.2982, 0]], "relaxed_in": "r²SCAN+U (U = 1 eV on V)", "starting_structure": "a calculated one from the Materials Project"}, "ground_state": {"method": "r²SCAN+U", "program": "our DFT code", "energy_above_hull_meV_per_atom": 0, "magnetic_order": "ferromagnetic"}, "notes_on_the_results": {"notes": ["The remaining notes are on the crystal's structure and ground state.", "The electrons with a U may settle in several states, and this is the lowest that a search found in this cell."]}, "run_times": {"this_property": ["Our DFT code, r²SCAN+U single point with density of states (6 atoms, 490 k-points, 3,211-point k-mesh for the density of states, spin-polarised): 12 s on 16 vCPUs (Intel Xeon)."]}}